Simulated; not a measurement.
{"formula": "Sc5Zn", "space_group": "C2/m", "property": "orbital make-up of the electronic states", "method": {"name": "r²SCAN, with Löwdin's projections of the states", "program": "our DFT code", "known_error": "In our tests on 61 crystals, our DFT code and VASP agreed within 0.05 eV on a centre and 1 point on a share nine times in ten, but another choice of orbitals often changes a share by 10 to 60% of itself, and typically moves a centre by 0.1 eV, or by 0.3 for an early metal's d and 0.7 for a metal's p."}, "notes": ["Our DFT code projects the states on free atoms' orbitals, made orthogonal by Löwdin's method, and our own script averages over energy, so counts and shares are approximate.", "A shell's centre is the mean energy of the middle 80% of its filled states, over all its element's atoms, and its marks are the means around their 10% and 90% points. Its count includes its share of the bonds, so a formally empty shell has one too.", "In our tests against measurement (in arXiv:1505.05245 and arXiv:2007.11150), r²SCAN put the d states of Zn and Cd 1.6 to 3.2 eV too high.", "Energies are from the Fermi level, and states are counted down to −17 eV. A shell may have gaps between its marks, so its centre is a mean and needn't be a level. Weight in a distant band can pull a mark far out, and the centre too.", "Densities of states are of both spins, and are converged to about 5%, except beside narrow peaks and in dips. Those at the Fermi level are averaged over about 0.1 eV, so beside a steep edge they take in its tail.", "The rest of the states lies in shells that aren't named, such as most elements' outer s, or in no orbital, as between the atoms. Most metals' empty p shells aren't projected on, so their neighbours' counts and shares take in part of that weight.", "The d shell of Sc is wide enough to take in part of the neighbours' states, so its weight in the filled states and at the Fermi level can be too high."], "caution": "The crystal's structure or ground state is in some doubt; see the notes after the results.", "structure": {"cell": {"a": 11.271, "b": 3.385, "c": 7.834, "beta": 112.73}, "sites": [["Sc", "2a", 0, 0, 0], ["Sc", "4i", 0.3289, 0, 0.1982], ["Sc", "4i", 0.358, 0, 0.6369], ["Zn", "2c", 0, 0, 0.5]], "relaxed_in": "r²SCAN", "starting_structure": "a calculated one from the Alexandria database"}, "values": {"filled_shells": {"Sc 3d": {"electrons_per_atom": 1.9, "centre_eV": -0.92, "lower_mark_eV": -2.5, "upper_mark_eV": -0.2}, "Zn 3d": {"electrons_per_atom": 9.9, "centre_eV": -7.16, "lower_mark_eV": -7.3, "upper_mark_eV": -7.1}}, "states_at_the_fermi_level_per_eV_per_atom": 0.98, "mean_states_per_eV_per_atom_in_ranges_from_the_fermi_level": {"−1.5 to 0 eV": 1.06, "−0.3 to 0 eV": 1.19, "0 to 0.3 eV": 1.04, "0 to 1.5 eV": 1.25}, "shares_at_the_fermi_level_percent": {"Sc 3d": 84, "the rest": 16}, "states_at_the_fermi_level_per_eV_per_atom_of_its_element": {"Sc 3d": 0.98, "Zn 3d": 0.019}}, "ground_state": {"method": "r²SCAN", "program": "our DFT code", "energy_above_hull_meV_per_atom": 64, "magnetic_order": "antiferromagnetic", "kind_of_order_is_decided_in_this_method": false}, "notes_on_the_results": {"notes": ["Within 1.5 eV of the Fermi level the density of states, per eV and atom and averaged over about 0.1 eV, is highest (1.53) at the upper end of that range. Within 1.5 eV of the Fermi level it is lowest (0.61) at the lower end of that range.", "The remaining notes are on the crystal's structure and ground state.", "The magnetic order is undecided, since the lowest states are too close to rank with confidence. DFT often gives a metal weak moments that the real one lacks, so this one's may not be real."]}, "run_times": {"this_property": ["Our DFT code, r²SCAN single point with density of states, 2 runs (12 atoms, 11×11×11 k-mesh, 20×20×20 k-mesh for the density of states, spin-polarised): 8.4 to 23 min each on 16 vCPUs (AMD EPYC)."]}}